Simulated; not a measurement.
{"material": "amorphous SiO₂/largely crystalline HfO₂ with an oxide layer of 75% Sc and 25% Bi", "family": "dipole layers between amorphous silica and largely crystalline hafnia", "design": {"dopant": "Bi", "codopant": "Sc", "share": 75}, "added_cations_1e14_per_cm2": {"Bi": 1.81, "Sc": 5.44}, "method": "Learned potentials made this structure. NEP89 quenched the two films, and PET-MAD relaxed them, and then, with every mass set to 25 u, melted the middle of the stack at 5000 K, held it at 3200 K for 4.5 ps, cooled it to 1400 K in 9 ps and then to 100 K, and relaxed it. r²SCAN at 500 eV (PAW, Γ point, dipole correction) then relaxed it for up to 12 steps, towards 0.12 eV/Å. Atoms tagged 0 stayed where the potentials put them, and those tagged 2 moved as one body. The undoped stacks' and crystalline oxides' values were calculated beforehand in the DFT code, with the same PAW files. A threshold shift is the vacuum step of a blank, which is the same stack with a layer of HfO₂, less this stack's.", "check_against_measurements": "This method missed its check: for six elements, differences between mean shifts were 0.32 V off, where 0.25 was allowed and predicting no change gives 0.44. That supports a large change's direction, and not its size. The other quantities are unchecked. No measured shift was compared for Bi. Measured with Sc alone, in other stacks: −0.05 V for a whole film of its oxide, with fixed charge taken out (Adachi et al., ECS Transactions 11(4), 157, 2007).", "limits": "There is no silicon channel, gate metal or fixed charge, and the layer was put at the interface by hand. The potentials have no explicit long-range electrostatics. PET-MAD's energies favour large dipoles more than r²SCAN's do, so it probably exaggerates differences between layers. The slab's free faces can set its gap. The melt's height is fixed by an assumed volume for each oxide, which the added thickness mostly repeats.", "note": "This is one small glass. Its step scatters from glass to glass by 0.6 to 1.2 V, depending on the layer, so only the mean of many is a prediction. A state's shares are as the DFT code divides it among the atoms, and another division would give other shares.", "zero_of_the_shifts": "The blank only adds HfO₂ to HfO₂, which should shift nothing, yet its vacuum step lies 0.26 ± 0.05 V from that of the stack with no layer, for an unknown cause. So the zero of these shifts is unsure by about that much, and those from the blank were mostly more negative than the measured ones.", "threshold_shift_of_all_cells_V": {"mean": -0.292, "standard_error": 0.066, "cells": 126, "mean_from_the_stack_with_no_layer": -0.022}, "r2SCAN": {"vacuum_step_hafnia_less_silica_eV": -1.563, "slab_gap_eV": 4.283, "highest_filled_state_shares": {"O": 0.94, "Si": 0.01, "Hf": 0.02, "Bi": 0.02, "Sc": 0.02}, "lowest_empty_state_shares": {"O": 0.39, "Si": 0.0, "Hf": 0.61, "Bi": 0.0, "Sc": 0.0}, "threshold_shift_V": -0.277, "largest_force_left_eV_per_angstrom": 0.097, "dopants": {"Bi": {"effective_coordination_number": 3.35, "oxygen_bond_angstrom": 2.16, "share_of_its_oxygens_on_Si": 0.29, "share_of_its_oxygens_on_Hf": 0.57}, "Sc": {"effective_coordination_number": 5.57, "oxygen_bond_angstrom": 2.121, "share_of_its_oxygens_on_Si": 0.18, "share_of_its_oxygens_on_Hf": 0.79}}, "Si_O_Si_bridges": 43, "oxygens_on_one_Si": 10, "O_O_bonds": 0}, "structure_from_the_learned_potentials": {"cell_angstrom": [10.5, 10.5, 29.0], "elements": "O Si O Si O O Si Si O Si O Si O O O O Si O O O O Si Si O O O Si O O O O O Si O O O O Si O O O O Si O O Si Si Si O O O Si O O Si O O O O O O Si Si O O O O O Si Si Si Si O Hf O O Hf O O O Hf Hf O O O Hf O Hf O Hf O O Hf O O O O Hf O O O O O Hf Hf O O Hf Hf O O Hf Hf O Hf O O Hf O O O O O O O O Hf O Hf O Hf O O O O O O Hf O O O Hf Hf Hf O Bi Sc Sc Sc O Bi O O O Sc Sc Sc O O O O O O O", "tags": "00111000011111000101011110011001010101110110101111110011011000000000001111222222211212111121222212111111212122222222212111122221112212121111211111111111111111111111", "positions_angstrom": [[10.264, 2.8, 5.376], [2.263, 7.018, 6.921], [2.122, 5.011, 12.667], [7.336, 3.872, 13.268], [10.372, 6.279, 13.9], [3.798, 2.827, 8.166], [10.419, 5.594, 7.416], [8.931, 3.667, 5.885], [3.517, 6.931, 5.918], [1.394, 5.722, 13.936], [4.725, 1.177, 10.157], [3.616, 2.305, 9.699], [6.953, 5.293, 12.445], [7.858, 1.595, 15.762], [2.628, 7.058, 8.501], [5.298, 7.05, 7.741], [6.586, 6.3, 8.334], [6.105, 3.638, 14.253], [7.691, 7.498, 8.399], [6.719, 9.5, 10.333], [1.378, 5.684, 6.737], [1.285, 1.457, 11.188], [3.791, 9.494, 15.018], [9.354, 2.391, 9.889], [0.204, 0.32, 10.8], [4.754, 1.205, 6.224], [3.985, 2.627, 6.561], [8.024, 7.192, 10.933], [10.462, 9.558, 13.635], [5.816, 10.239, 8.195], [1.142, 0.468, 6.006], [2.228, 9.718, 14.665], [9.658, 3.0, 8.446], [4.402, 0.486, 15.232], [2.437, 2.69, 6.013], [0.949, 3.062, 11.375], [10.167, 6.987, 8.193], [7.287, 5.71, 10.926], [3.353, 3.68, 10.6], [4.58, 8.739, 13.83], [7.506, 3.908, 5.099], [0.875, 8.209, 10.302], [6.074, 0.383, 9.656], [3.308, 9.922, 7.316], [7.582, 2.664, 12.155], [5.055, 7.336, 6.154], [0.196, 9.602, 9.744], [7.856, 8.39, 9.787], [6.099, 5.924, 9.842], [7.066, 1.656, 9.763], [9.134, 9.311, 9.516], [1.953, 4.348, 11.187], [1.452, 8.335, 6.412], [1.031, 9.946, 8.413], [1.165, 6.93, 9.366], [2.294, 1.424, 9.937], [5.306, 8.948, 5.93], [1.391, 5.591, 10.271], [2.177, 7.001, 14.536], [5.923, 6.235, 5.289], [10.247, 4.506, 8.598], [1.723, 9.815, 6.991], [6.281, 4.722, 5.86], [6.855, 5.044, 7.349], [4.933, 3.802, 5.932], [8.547, 2.899, 7.268], [9.44, 5.187, 6.195], [0.447, 2.175, 7.861], [0.943, 2.064, 6.292], [4.836, 10.209, 6.889], [1.135, 0.126, 13.851], [7.933, 2.749, 10.582], [4.154, 5.261, 20.217], [0.468, 9.272, 18.162], [0.677, 6.411, 23.838], [0.672, 8.852, 23.9], [9.427, 2.464, 23.477], [2.423, 6.46, 21.879], [4.173, 6.41, 23.836], [2.424, 1.212, 21.895], [2.423, 7.706, 23.468], [9.713, 1.329, 16.187], [9.598, 5.488, 18.138], [9.424, 9.185, 22.086], [9.085, 8.318, 18.656], [5.926, 2.464, 23.477], [7.71, 0.446, 20.2], [7.72, 4.367, 18.437], [0.886, 7.8, 19.62], [2.385, 6.449, 19.787], [5.921, 6.464, 21.878], [7.72, 4.516, 16.48], [0.676, 5.047, 22.361], [2.424, 3.93, 22.08], [7.675, 8.853, 23.901], [0.675, 3.609, 23.896], [3.912, 7.673, 19.276], [9.424, 7.708, 23.47], [2.417, 2.845, 17.749], [5.748, 5.358, 18.093], [9.631, 9.542, 16.382], [5.021, 2.909, 16.683], [1.178, 7.915, 16.868], [9.641, 6.686, 19.723], [4.174, 10.299, 22.377], [10.146, 0.739, 18.052], [9.427, 6.46, 21.882], [7.876, 8.292, 16.914], [7.676, 10.3, 22.38], [5.926, 3.935, 22.082], [7.676, 1.167, 23.854], [2.425, 2.462, 23.478], [0.674, 10.299, 22.378], [9.428, 3.93, 22.078], [7.678, 5.047, 22.359], [0.678, 1.165, 23.854], [4.172, 8.851, 23.898], [9.578, 1.369, 19.863], [4.176, 1.165, 23.853], [3.795, 5.046, 15.889], [7.657, 5.752, 20.04], [0.892, 2.506, 19.885], [9.053, 3.134, 19.2], [5.926, 9.189, 22.09], [7.678, 3.609, 23.892], [5.925, 1.216, 21.895], [5.924, 7.707, 23.468], [8.742, 4.086, 14.019], [5.986, 1.216, 16.165], [0.634, 10.451, 20.26], [4.174, 5.046, 22.361], [2.423, 9.185, 22.086], [4.03, 2.393, 19.82], [9.425, 1.211, 21.896], [6.36, 8.1, 18.382], [7.673, 6.412, 23.832], [4.243, 10.4, 20.206], [2.394, 1.207, 19.67], [2.3, 5.443, 18.1], [10.158, 3.255, 16.686], [4.174, 3.608, 23.894], [9.526, 4.98, 15.568], [5.843, 1.265, 19.796], [5.713, 6.657, 19.6], [3.89, 8.582, 16.393], [6.562, 8.22, 13.996], [4.256, 3.838, 18.485], [4.296, 9.36, 18.277], [0.18, 8.119, 15.036], [1.184, 4.644, 15.181], [2.85, 3.095, 15.659], [5.68, 0.384, 17.948], [6.86, 9.543, 15.679], [2.38, 10.239, 18.236], [2.81, 6.758, 16.421], [0.61, 3.917, 18.462], [5.819, 4.913, 15.81], [6.358, 6.868, 15.551], [0.686, 1.322, 14.862], [6.365, 3.004, 19.028], [1.857, 0.899, 12.604], [7.944, 4.362, 10.267], [9.021, 7.01, 15.882], [0.658, 5.274, 20.25]]}, "structure_after_r2SCAN": {"cell_angstrom": [10.5, 10.5, 29.0], "elements": "O Si O Si O O Si Si O Si O Si O O O O Si O O O O Si Si O O O Si O O O O O Si O O O O Si O O O O Si O O Si Si Si O O O Si O O Si O O O O O O Si Si O O O O O Si Si Si Si O Hf O O Hf O O O Hf Hf O O O Hf O Hf O Hf O O Hf O O O O Hf O O O O O Hf Hf O O Hf Hf O O Hf Hf O Hf O O Hf O O O O O O O O Hf O Hf O Hf O O O O O O Hf O O O Hf Hf Hf O Bi Sc Sc Sc O Bi O O O Sc Sc Sc O O O O O O O", "tags": "00111000011111000101011110011001010101110110101111110011011000000000001111222222211212111121222212111111212122222222212111122221112212121111211111111111111111111111", "positions_angstrom": [[10.264, 2.8, 5.376], [2.263, 7.018, 6.921], [2.344, 5.002, 12.625], [7.615, 3.857, 13.296], [10.702, 6.314, 13.893], [3.798, 2.827, 8.166], [10.419, 5.594, 7.416], [8.931, 3.667, 5.885], [3.517, 6.931, 5.918], [1.726, 5.766, 13.911], [4.754, 1.158, 10.147], [3.654, 2.285, 9.684], [7.106, 5.232, 12.46], [8.274, 1.665, 15.792], [2.628, 7.058, 8.501], [5.298, 7.05, 7.741], [6.586, 6.3, 8.334], [6.456, 3.556, 14.354], [7.691, 7.498, 8.399], [6.718, 9.436, 10.332], [1.378, 5.684, 6.737], [1.366, 1.455, 11.15], [4.198, 9.572, 14.946], [9.404, 2.356, 9.88], [0.267, 0.313, 10.822], [4.754, 1.205, 6.224], [3.985, 2.627, 6.561], [8.08, 7.139, 10.919], [10.825, 9.572, 13.609], [5.816, 10.239, 8.195], [1.142, 0.468, 6.006], [2.64, 9.795, 14.573], [9.658, 3.0, 8.446], [4.81, 0.564, 15.179], [2.437, 2.69, 6.013], [1.027, 3.058, 11.377], [10.167, 6.987, 8.193], [7.339, 5.655, 10.921], [3.429, 3.651, 10.59], [4.991, 8.821, 13.756], [7.506, 3.908, 5.099], [0.901, 8.197, 10.307], [6.092, 0.334, 9.673], [3.308, 9.922, 7.316], [7.82, 2.629, 12.21], [5.055, 7.336, 6.154], [0.226, 9.596, 9.762], [7.884, 8.358, 9.796], [6.136, 5.909, 9.854], [7.12, 1.566, 9.867], [9.156, 9.299, 9.565], [2.042, 4.336, 11.172], [1.452, 8.335, 6.412], [1.031, 9.946, 8.413], [1.183, 6.915, 9.379], [2.312, 1.429, 9.855], [5.306, 8.948, 5.93], [1.432, 5.574, 10.278], [2.532, 7.052, 14.457], [5.923, 6.235, 5.289], [10.247, 4.506, 8.598], [1.723, 9.815, 6.991], [6.281, 4.722, 5.86], [6.855, 5.044, 7.349], [4.933, 3.802, 5.932], [8.547, 2.899, 7.268], [9.44, 5.187, 6.195], [0.447, 2.175, 7.861], [0.943, 2.064, 6.292], [4.836, 10.209, 6.889], [1.489, 0.152, 13.796], [8.007, 2.689, 10.612], [4.606, 5.34, 20.189], [0.916, 9.331, 18.128], [1.138, 6.499, 23.806], [1.133, 8.941, 23.867], [9.887, 2.553, 23.444], [2.883, 6.548, 21.847], [4.633, 6.498, 23.804], [2.884, 1.301, 21.863], [2.884, 7.794, 23.436], [10.13, 1.383, 16.168], [10.037, 5.546, 18.105], [9.884, 9.273, 22.054], [9.542, 8.375, 18.623], [6.386, 2.553, 23.445], [8.161, 0.502, 20.171], [8.159, 4.423, 18.434], [1.348, 7.867, 19.565], [2.846, 6.526, 19.748], [6.381, 6.552, 21.846], [8.122, 4.559, 16.478], [1.137, 5.135, 22.329], [2.884, 4.019, 22.048], [8.135, 8.941, 23.869], [1.135, 3.697, 23.863], [4.368, 7.748, 19.226], [9.884, 7.797, 23.437], [2.838, 2.924, 17.764], [6.184, 5.435, 18.06], [10.032, 9.613, 16.349], [5.391, 2.986, 16.722], [1.586, 7.989, 16.807], [10.1, 6.747, 19.682], [4.635, 10.387, 22.345], [10.597, 0.794, 18.026], [9.887, 6.549, 21.85], [8.31, 8.393, 16.892], [8.136, 10.389, 22.347], [6.386, 4.023, 22.05], [8.136, 1.255, 23.822], [2.885, 2.55, 23.445], [1.135, 10.387, 22.346], [9.888, 4.019, 22.046], [8.138, 5.135, 22.326], [1.138, 1.254, 23.822], [4.633, 8.939, 23.865], [10.026, 1.425, 19.834], [4.636, 1.253, 23.82], [4.204, 5.123, 15.827], [8.111, 5.826, 20.01], [1.326, 2.571, 19.875], [9.498, 3.183, 19.162], [6.386, 9.277, 22.058], [8.138, 3.698, 23.86], [6.385, 1.305, 21.863], [6.384, 7.795, 23.436], [9.037, 4.17, 13.982], [6.381, 1.334, 16.103], [1.093, 10.521, 20.231], [4.634, 5.135, 22.328], [2.884, 9.274, 22.054], [4.483, 2.45, 19.821], [9.886, 1.3, 21.864], [6.816, 8.175, 18.364], [8.133, 6.5, 23.8], [4.7, 10.463, 20.162], [2.836, 1.286, 19.633], [2.739, 5.547, 18.052], [10.572, 3.304, 16.655], [4.634, 3.696, 23.861], [9.891, 5.025, 15.539], [6.296, 1.316, 19.756], [6.162, 6.735, 19.564], [4.284, 8.658, 16.321], [6.972, 8.295, 13.964], [4.703, 3.902, 18.508], [4.733, 9.438, 18.218], [0.537, 8.158, 15.005], [1.573, 4.731, 15.194], [3.271, 3.18, 15.676], [6.114, 0.474, 17.889], [7.264, 9.619, 15.637], [2.825, 10.305, 18.202], [3.203, 6.83, 16.346], [1.038, 3.98, 18.44], [6.229, 5.002, 15.825], [6.753, 6.931, 15.506], [1.054, 1.352, 14.803], [6.798, 3.079, 19.029], [2.098, 0.903, 12.488], [7.927, 4.285, 10.243], [9.41, 7.064, 15.898], [1.12, 5.348, 20.215]]}, "run_times": ["melt and quench of 2 cells with the learned potential PET-MAD, 64 runs (164 atoms): 3,296 to 5,388 s each on 4 vCPUs (AMD EPYC).", "r²SCAN relaxation, 126 runs (164 atoms): 92 to 1,962 s each on 16 vCPUs (AMD EPYC, Intel Xeon).", "HSE06 single point, 4 runs (164 atoms): 405 to 858 s each on 16 vCPUs (AMD EPYC, Intel Xeon)."]}